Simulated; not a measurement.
{"property": "formation energy and charge levels of a defect in a 2D semiconductor or insulator", "host": "monolayer InSe (GaSe type)", "formula": "InSe", "defect": "an adatom of F", "symbol": "F_ad", "series": ["Adatoms on monolayer InSe, with what is put in changing", "Monolayers with F as an adatom, with the host changing"], "method": "Plane-wave PAW DFT in our DFT code, on a free-standing monolayer that repeats only in its plane, with no symmetry and no vibrations. r²SCAN+rVV10 made 99 rough relaxations in a cell of 36 sites at one k-point, from different sites, remade bonds, random moves and net spins, and from the lowest neutral shapes among 120 relaxations in the learned potential PET-MAD and in another. r²SCAN+rVV10 relaxed the lowest few at each charge in the main cell of 144 sites at Γ, and HSE06, which has no dispersion here, relaxed the lowest few of those, and each charge's shape at the next. r²SCAN+rVV10 also tried HSE06's lowest. rev-vdW-DF2 relaxed only r²SCAN+rVV10's lowest, or failing that HSE06's. Each of these three functionals has its own lattice, which is held. Forces were brought under 0.025 eV/Å. The charges from −2 to +2 were tried. The screened hybrid is a single point on HSE06's structure. It is r²SCAN with a share of exact exchange that follows the sheet's calculated screening, from 14% at short range to 100% at long range. Spin–orbit coupling is only in the values that name it, which are single points with any moment along the normal. Each listed charge's lowest state in the main cell was tested by our DFT code's search for lower electronic states. A charged cell is corrected to a lone defect by our own form of the dielectric-slab correction (after Komsa and others, Phys. Rev. X 4, 031044), with r²SCAN+rVV10's static polarisabilities and the far atoms' potentials.", "lab_check_and_known_error": "This kind missed its lab check for levels, sites and ionisation energies, and passed it for the type of doping. The levels were measured by tunnelling in Mo and W dichalcogenides on substrates, while these sheets are free, and are themselves uncertain by 0.1 to 0.35 eV. With spin–orbit shifts added, HSE06's one-electron levels missed 21 measured depths by 0.30 eV on average (14% of the gap, against a mark of 10%), mostly by being shallower, and ordered 87% of clearly different pairs rightly. Its charge transition levels missed 12 by 0.29 eV (15%), the screened hybrid's by 0.27 (14%), and both ordered only 55% rightly. HSE06 had the measured type of doping in 24 of 26 cases, and the site, shape or spin in 10 of 14, some of them measured on thicker crystals, and two hosts' ionisation energies missed by 3% on average. Before doubtful measurements were set aside those were 25 of 29, 10 of 15 and, for three hosts, 6%. No formation energy was checked against a measurement. In r²SCAN+rVV10, and mostly in Mo and W dichalcogenides, a cell about twice as large moved formation energies and levels by 0.02 eV on average (under 1% of the mean energy or gap), though a shallow carrier's can move by 0.2. In that functional VASP repeated 49 formation energies to 0.02 eV on average (0.7% of their mean size), and 99 levels to under 0.01 eV (0.3% of the gap). In 59 cases from across this kind, a search with three times the starts found an HSE06 state that was over 0.1 eV lower (4% of a typical gap) at 10 of 195 charges, by up to 0.85 eV, though at none in a Mo or W dichalcogenide.", "definitions": "A defect counts as named while its guests stay near their sites and no other atom leaves its own by most of a bond. Other defects of the same atoms, such as swaps, weren't searched in full. Charge transition levels are thermodynamic, between the lowest shapes and spins found at each charge, and include the weakly screened energy of charging a sheet in vacuum. Of the band gaps, only the screened hybrid's and G₀W₀'s have that energy too, so a level just beyond another method's edge (a negative depth) can be inside a free sheet's gap. The screened hybrid's depths can be a few tenths of an eV too large, as its gap is mostly wider than G₀W₀'s and lacks spin–orbit coupling. A substrate or a dielectric would narrow the gap, and make donors and acceptors shallower. A carrier spreads over the cell if its mean weight on the outer half of the atoms is over 60% of that on all. A charge that is only such a carrier isn't counted, and a method that doesn't hold a charge has no value for its levels. A defect that is positive at mid-gap acts as a donor, and one that is negative as an acceptor, while a neutral one may still be a deep trap. There two charges are given where a level lies within 0.1 eV, and a neutral defect's spread carrier counts as given up. The screening length is 2π times the in-plane polarisability. One-electron levels are Kohn–Sham eigenvalues above that method's valence band, aligned by the far atoms with no charge correction. They're among the ten bands on either side of the last filled one, less those that spread over the cell. Without spin or spin–orbit coupling each holds two electrons. HSE06's solid reservoirs have r²SCAN+rVV10's cells, which are scaled to its own minimum unless they hold layers, chains or molecules. In a limit that is rich in one of the host's elements, the monolayer sets the other's, and no further compound is considered. A method in which the monolayer is unstable against its elements has no such limits. Heights count from the bent sheet, and nearest atoms are in Å from the defect's middle, with z along the normal. Moments are Hirshfeld's. A small v is a vacancy.", "notes": ["In HSE06 and r²SCAN+rVV10 neutral F_ad is metastable, since the same atoms are lower as another defect, which is described at the end. No barrier between them was calculated, and no other neutral value is of that form.", "At the charge +2, r²SCAN+rVV10 didn't hold a further hole at the defect.", "At the charge -2, r²SCAN+rVV10 didn't hold a further electron at the defect."], "host_values": {"lattice_constants_Å": {"HSE06": [4.039], "r²SCAN+rVV10": [4.007], "rev-vdW-DF2": [4.049]}, "bonds_in_HSE06_Å": {"In–Se": [2.65], "In–In": [2.8]}, "band_gap_eV": {"HSE06": 2.27, "screened hybrid": 3.18, "r²SCAN+rVV10": 2.07, "rev-vdW-DF2": 1.46, "r²SCAN+rVV10 with spin–orbit coupling": 2.05, "G₀W₀ from r²SCAN, on HSE06's structure": 3.02}, "valence_band_from_the_vacuum_eV": {"HSE06": -6.43, "screened hybrid": -6.95, "r²SCAN+rVV10": -6.27, "rev-vdW-DF2": -6.16, "r²SCAN+rVV10 with spin–orbit coupling": -6.24}, "static_screening_length_in_r²SCAN+rVV10_Å": 40.1, "carriers_trapped_by_the_perfect_sheet": {"about": "In the same cells and methods, the sheet with no defect was searched for a pair of holes or of electrons that traps itself, from joined atoms and broken bonds, and in HSE06 for a single carrier, from a few distortions. A positive depth means that they are lower trapped than in the band, and a negative one that the state is metastable. No barrier to trapping was calculated, and none of this was checked against a measurement.", "states": [{"carriers": "a hole", "structure_in_HSE06": "No bond is made or broken. The largest moment is 0.09 μB, on Se.", "transition": "(+1/0)", "above_the_valence_band_eV": {"HSE06": -0.24, "screened hybrid": 0.2}}, {"carriers": "two holes", "structure_in_HSE06": "One In lies 1.09 Å outwards from a site of In, with 3 Se at 2.52 Å. One In lies 1.09 Å outwards from a site of In, with 3 Se at 2.52 Å. Those two sites are 2.80 Å apart, one above the other.", "transition": "(+2/0)", "above_the_valence_band_eV": {"HSE06": -0.41, "screened hybrid": -0.05, "r²SCAN+rVV10": -0.74}}]}, "formation_energy_eV_per_formula_unit": {"HSE06": -1.29, "r²SCAN+rVV10": -1.2, "rev-vdW-DF2": -0.89}}, "formation_energy_when_neutral_eV": {"caution": "Some of these results are doubtful; see the notes after them.", "from F₂ gas": {"HSE06": -1.34, "r²SCAN+rVV10": -1.41, "rev-vdW-DF2": -1.35}, "notes_on_the_results": {"caution": ["In HSE06 the neutral adatom has moved one of the sheet's atoms 1.7 Å off its site, so this isn't a plain adatom's value. At the charge 0 the same atoms were 0.8 eV lower as another defect, in HSE06, which isn't counted."]}}, "energy_released_as_the_free_neutral_atom_joins_the_sheet_eV": {"HSE06": 2.12, "r²SCAN+rVV10": 2.27, "rev-vdW-DF2": 2.53}, "charge_with_the_Fermi_level_at_mid_gap": {"HSE06": "+1", "screened hybrid": "+1 or 0", "r²SCAN+rVV10": "+1 or -1", "rev-vdW-DF2": "+1"}, "charges_stable_within_the_gap": {"HSE06": [1, 0, -1], "screened hybrid": [1, 0, -1]}, "charge_transition_levels": [{"transition": "(+1/0)", "caution": "Some of these results are doubtful; see the notes after them.", "from_the_vacuum_eV": {"HSE06": -5.12, "screened hybrid": -5.28, "r²SCAN+rVV10": -5.14, "rev-vdW-DF2": -5.17, "r²SCAN+rVV10 with spin–orbit coupling": -5.14}, "above_the_valence_band_eV": {"HSE06": 1.31, "screened hybrid": 1.67, "r²SCAN+rVV10": 1.13, "rev-vdW-DF2": 0.99, "r²SCAN+rVV10 with spin–orbit coupling": 1.1}, "below_the_conduction_band_eV": {"HSE06": 0.96, "screened hybrid": 1.51, "r²SCAN+rVV10": 0.95, "rev-vdW-DF2": 0.47, "r²SCAN+rVV10 with spin–orbit coupling": 0.95}, "notes_on_the_results": {"caution": ["In HSE06 the neutral adatom has moved one of the sheet's atoms 1.7 Å off its site, so this isn't a plain adatom's value. At the charge 0 the same atoms were 0.8 eV lower as another defect, in HSE06, which isn't counted."]}}, {"transition": "(0/-1)", "caution": "Some of these results are doubtful; see the notes after them.", "from_the_vacuum_eV": {"HSE06": -5.02, "screened hybrid": -5.12, "r²SCAN+rVV10": -5.15, "rev-vdW-DF2": -5.26, "r²SCAN+rVV10 with spin–orbit coupling": -5.15}, "above_the_valence_band_eV": {"HSE06": 1.42, "screened hybrid": 1.82, "r²SCAN+rVV10": 1.12, "rev-vdW-DF2": 0.9, "r²SCAN+rVV10 with spin–orbit coupling": 1.09}, "below_the_conduction_band_eV": {"HSE06": 0.85, "screened hybrid": 1.36, "r²SCAN+rVV10": 0.95, "rev-vdW-DF2": 0.56, "r²SCAN+rVV10 with spin–orbit coupling": 0.96}, "notes_on_the_results": {"caution": ["In HSE06 the neutral adatom has moved one of the sheet's atoms 1.7 Å off its site, so this level may join two forms. At the charge 0 the same atoms were 0.8 eV lower as another defect, in HSE06, which isn't counted. At the charge -1 the same atoms were 1.6 eV lower as another defect, in r²SCAN+rVV10's rough search, which isn't counted."]}}], "agreement_of_the_methods": "HSE06, r²SCAN+rVV10 and rev-vdW-DF2 agree on the sign of the formation energy from the elements, and span 0.07 eV, or 5% of the largest. HSE06, screened hybrid, r²SCAN+rVV10 and rev-vdW-DF2 agree on its charge at mid-gap, though a level lies close to there. From the vacuum, the 4 functionals' (+1/0) levels span 0.16 eV, or 7% of HSE06's gap. From the vacuum, the 4 functionals' (0/-1) levels span 0.24 eV, or 11% of HSE06's gap.", "states": [{"charge": 1, "method": "HSE06", "net_spin_μB": 0, "structure": "One In lies 1.48 Å outwards and 0.06 Å sideways from a site of In, with 1 F at 1.95 Å and 3 Se at 2.58 (×2) and 2.63 Å. From it, that site's other neighbours are 1 In at 4.44 Å. One Se lies 0.98 Å from the sheet's middle plane, with 4 In at 2.63, 2.71 and 2.90 (×2) Å. One F lies 1.71 Å outwards and 1.00 Å sideways from a site of Se, with 1 In at 1.95 Å. From it, that site's other neighbours are 2 In at 4.55 Å. Those two sites are 2.65 Å apart. The sheet bends by 0.3 Å across the cell.", "Bader_charges_e": ["In +1.42", "Se -0.90", "F -0.74"], "one_electron_levels_in_the_gap_eV": {"HSE06": [], "r²SCAN+rVV10 with spin–orbit coupling": ["1.92 (×2): empty", "2.03 (×2): empty"]}, "charge_correction_eV": 0.65, "nearest_atoms": ["In 0.00 -1.10 2.91", "Se 0.00 0.58 0.88", "F 0.00 0.28 4.28", "Se 2.25 -2.36 2.98", "Se -2.25 -2.36 2.98", "In 0.00 -0.67 -1.51", "In 2.21 2.46 0.95", "In -2.21 2.46 0.95", "Se -1.94 4.63 2.42", "Se 1.94 4.63 2.42", "Se -3.94 1.35 2.57", "Se 3.94 1.35 2.57", "Se 0.00 1.46 -2.99", "In -2.12 2.59 -1.83", "In 2.12 2.59 -1.83", "In 4.05 -1.05 1.49", "In -4.05 -1.05 1.49"], "next_states_found": [{"higher_by_eV": {"HSE06": 0.4}, "net_spin_μB": 0, "structure": "One In lies 1.78 Å outwards from a site of In, with 1 F at 1.95 Å and 3 Se at 2.60 Å. One In lies 1.06 Å outwards from a site of In, with 3 Se at 2.52 Å. One F lies 2.48 Å beyond the sheet's outer plane of atoms, in line with a site of In along the normal, with 1 In at 1.95 Å. Those two sites are 2.80 Å apart, one above the other."}]}, {"charge": 0, "method": "HSE06", "net_spin_μB": 1, "structure": "One In lies 1.74 Å outwards from a site of In, with 1 F at 1.96 Å and 3 Se at 2.60 Å. From it, that site's other neighbours are 1 In at 4.59 Å. One F lies 2.46 Å beyond the sheet's outer plane of atoms, in line with a site of In along the normal, with 1 In at 1.96 Å.", "largest_moments_μB": ["In 0.48", "Se 0.13", "Se 0.13", "Se 0.13"], "Bader_charges_e": ["In +1.41", "F -0.75"], "one_electron_levels_in_the_gap_eV": {"HSE06": ["0.42: up, filled, 50% on In, 50% on Se", "1.83: down, empty, 55% on In, 45% on Se"], "r²SCAN+rVV10 with spin–orbit coupling": ["0.31: filled", "1.31: empty"]}, "nearest_atoms": ["In 0.00 0.00 3.19", "F 0.00 0.00 5.15", "Se 0.00 2.57 2.82", "Se -2.23 -1.29 2.82", "Se 2.23 -1.28 2.82", "In 0.00 0.00 -1.40", "In -2.05 3.49 1.42", "In -4.05 0.03 1.42", "In 2.00 -3.52 1.42", "In 4.05 0.03 1.42", "In -2.00 -3.52 1.42", "In 2.05 3.50 1.42"], "next_states_found": [{"higher_by_eV": {"HSE06": 0.04}, "net_spin_μB": 1, "structure": "One In lies 1.71 Å outwards from a site of In, with 1 F at 1.95 Å and 3 Se at 2.60 Å. From it, that site's other neighbours are 1 In at 4.45 Å. One Se lies 1.16 Å inwards and 0.35 Å sideways from a site of Se, with 3 In at 2.59 and 2.69 (×2) Å. One F lies 2.31 Å beyond the sheet's outer plane of atoms, leaning from its nearest atom, with 1 In at 1.95 Å. Those two sites are 2.65 Å apart."}]}, {"charge": -1, "method": "HSE06", "net_spin_μB": 0, "structure": "One F lies 1.53 Å beyond the sheet's outer plane of atoms, in line with a site of In along the normal, with 1 In at 2.02 Å. The sheet bends by 0.2 Å across the cell.", "Bader_charges_e": ["F -0.78"], "one_electron_levels_in_the_gap_eV": {"HSE06": ["0.11 (×2): filled, 64% on Se, 35% on In", "0.48: filled, 63% on Se, 36% on In"], "r²SCAN+rVV10 with spin–orbit coupling": ["0.01 (×2): filled", "0.12 (×4): filled", "0.47 (×2): filled"]}, "charge_correction_eV": 0.74, "nearest_atoms": ["F 0.00 0.00 4.41", "In 0.00 0.00 2.39", "Se 2.28 -1.32 2.84", "Se -2.28 -1.32 2.84", "Se 0.00 2.63 2.83"], "next_states_found": [{"higher_by_eV": {"HSE06": 0.05}, "net_spin_μB": 0, "structure": "One In lies 1.41 Å outwards from a site of In, with 1 F at 1.99 Å and 3 Se at 2.61 Å. From it, that site's other neighbours are 1 In at 3.64 Å. One F lies 2.15 Å beyond the sheet's outer plane of atoms, in line with a site of In along the normal, with 1 In at 1.99 Å."}]}], "lowest_neutral_shapes_of_the_search": [{"method": "r²SCAN+rVV10, roughly, in the small cell", "above_the_lowest_eV": 0.0, "net_spin_μB": 1, "structure": "One In lies 1.71 Å outwards and 0.07 Å sideways from a site of In, with 1 F at 1.96 Å and 3 Se at 2.59 Å. From it, that site's other neighbours are 1 In at 4.45 Å. One F lies 2.42 Å beyond the sheet's outer plane of atoms, in line with a site of In along the normal, with 1 In at 1.96 Å."}, {"method": "r²SCAN+rVV10, roughly, in the small cell", "above_the_lowest_eV": 0.11, "net_spin_μB": 1, "structure": "One In lies 1.71 Å outwards from a site of In, with 1 F at 1.95 Å and 3 Se at 2.57 and 2.59 (×2) Å. From it, that site's other neighbours are 1 In at 4.30 Å. One Se lies 1.12 Å inwards and 0.32 Å sideways from a site of Se, with 3 In at 2.57 and 2.68 (×2) Å. One F lies 2.32 Å beyond the sheet's outer plane of atoms, leaning from its nearest atom, with 1 In at 1.95 Å. Those two sites are 2.64 Å apart."}, {"method": "r²SCAN+rVV10, roughly, in the small cell", "above_the_lowest_eV": 0.71, "net_spin_μB": 1, "structure": "One F lies 1.00 Å beyond the sheet's outer plane of atoms, leaning from its nearest atom, with 1 In at 2.14 Å."}, {"method": "r²SCAN+rVV10, roughly, in the small cell", "above_the_lowest_eV": 0.75, "net_spin_μB": 1, "structure": "One F lies 1.52 Å beyond the sheet's outer plane of atoms, leaning from its nearest atom, with 1 Se at 2.00 Å."}], "the_same_neutral_atoms_as_another_defect": {"lower_by_eV": {"HSE06": 0.82, "r²SCAN+rVV10": 1.14}, "method": "HSE06", "net_spin_μB": 1, "structure": "One F lies in the sheet's middle plane, bridging two atoms, with 2 In at 2.25 Å."}, "run_times": ["r²SCAN+rVV10 single point in our DFT code (36 atoms): 12 s on 4 vCPUs (AMD EPYC).", "r²SCAN+rVV10 rough relaxations of the search, up to eight in turn, in our DFT code, 17 runs (37 atoms): 141 to 10,959 s each on 4 vCPUs (AMD EPYC, Intel Xeon).", "relaxations with a learned potential, and not DFT (37 atoms): 13 s on one shared H100.", "relaxations with the learned potential PET-MAD, and not DFT (37 atoms): 81 s on 16 vCPUs (Intel Xeon).", "r²SCAN+rVV10 single point in our DFT code, 5 runs (144 to 145 atoms): 93 to 301 s each on 16 vCPUs (AMD EPYC).", "r²SCAN+rVV10 relaxation in our DFT code, in which at least one calculation stopped for want of memory, 8 runs (145 atoms): 159 to 578 s each on 16 vCPUs (AMD EPYC, Intel Xeon).", "r²SCAN+rVV10 relaxation in our DFT code, 4 runs (145 atoms): 403 to 679 s each on 60 vCPUs (Intel Xeon).", "r²SCAN+rVV10 relaxation in our DFT code, 3 runs (145 atoms): 269 to 351 s each on 16 vCPUs (AMD EPYC).", "r²SCAN+rVV10 relaxation in our DFT code, 4 runs (145 atoms): 18 to 25 s each on one H200.", "HSE06 single point in our DFT code (144 atoms): 19 s on one H100.", "HSE06 relaxation in our DFT code, 11 runs (145 atoms): 20 to 53 s each on one H200.", "r²SCAN+rVV10 search for a lower electronic state in our DFT code, 3 runs (145 atoms): 504 to 750 s each on 16 vCPUs (AMD EPYC).", "HSE06 search for a lower electronic state in our DFT code, 4 runs (145 atoms): 63 to 81 s each on one H200.", "r²SCAN+rVV10 search for a lower electronic state in our DFT code, in which at least one calculation stopped for want of memory, 2 runs (145 atoms): 292 to 351 s each on 16 vCPUs (AMD EPYC).", "r²SCAN+rVV10 search for a lower electronic state in our DFT code (145 atoms): 19 s on one H200.", "screened hybrid single point in our DFT code (144 atoms): 60 s on one H200.", "screened hybrid single point with a search for a lower electronic state in our DFT code, 3 runs (145 atoms): 92 to 200 s each on one H200.", "rev-vdW-DF2 single point in our DFT code (144 atoms): 96 s on 16 vCPUs (AMD EPYC).", "rev-vdW-DF2 relaxation with a search for a lower electronic state in our DFT code, 3 runs (145 atoms): 210 to 755 s each on 16 vCPUs (AMD EPYC).", "r²SCAN+rVV10 spin–orbit single point in our DFT code (144 atoms): 19 s on one H200.", "r²SCAN+rVV10 spin–orbit single point with a search for a lower electronic state in our DFT code, 3 runs (145 atoms): 20 to 68 s each on one H200.", "HSE06 search for a lower electronic state in our DFT code, in which at least one calculation stopped for want of memory, 2 runs (145 atoms): 371 to 2,035 s each on 16 vCPUs (AMD EPYC, Intel Xeon).", "HSE06 search for a lower electronic state in our DFT code, 2 runs (145 atoms): 1,793 to 5,092 s each on 60 vCPUs (Intel Xeon).", "r²SCAN+rVV10 search for a lower electronic state in our DFT code (145 atoms): 18 s on one H100."]}